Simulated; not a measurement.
{"formula": "Cs2SrCd2S4", "space_group": "C2/m", "property": "electric field gradients and quadrupole couplings", "method": {"name": "r²SCAN+rVV10", "program": "dft", "known_error": "In our tests on 74 crystals, 83 quadrupole couplings of various elements lay typically 10% from the measured ones, and within 25% four times in five, though small ones can be far off."}, "notes": ["The gradients are for atoms at rest. Vzz is the tensor's principal value of largest size. A coupling is the size of eQVzz/h, for the isotope's tabulated quadrupole moment Q (Stone, IAEA, INDC(NDS)-0833, 2021). A site's number counts its element's sites in the structure's order.", "The remaining notes are on the crystal's structure and ground state.", "The gap in r²SCAN+rVV10 is typically 20 to 30% too narrow, by our tests."], "structure": {"cell": {"a": 16.247, "b": 4.286, "c": 8.155, "beta": 108.84}, "sites": [["Cs", "4i", 0.1272, 0, 0.5424], ["Sr", "2a", 0, 0, 0], ["Cd", "4i", 0.3302, 0, 0.0255], ["S", "4i", 0.2043, 0, 0.1656], ["S", "4i", 0.4788, 0, 0.2352]], "relaxed_in": "r²SCAN+rVV10", "starting_structure": "a calculated one from the Alexandria database"}, "values": {"sites": {"Cs": {"Vzz_1e21_V_per_m2": -3.23, "asymmetry": 0.36, "isotope": "133Cs", "quadrupole_coupling_size_MHz": 0.268, "highest_NQR_line_MHz": 0.057}, "Sr": {"Vzz_1e21_V_per_m2": 7.6, "asymmetry": 0.21, "isotope": "87Sr", "quadrupole_coupling_size_MHz": 56.0, "highest_NQR_line_MHz": 9.3}, "Cd": {"Vzz_1e21_V_per_m2": -7.71, "asymmetry": 0.62}, "S1": {"Vzz_1e21_V_per_m2": -4.18, "asymmetry": 0.65, "Vzz_axis": "at 64° to its shortest bond (to Cd)", "isotope": "33S", "quadrupole_coupling_size_MHz": 7.02, "highest_NQR_line_MHz": 3.75}, "S2": {"Vzz_1e21_V_per_m2": 9.53, "asymmetry": 0.01, "Vzz_axis": "towards a neighbouring Cd", "isotope": "33S", "quadrupole_coupling_size_MHz": 16.0, "highest_NQR_line_MHz": 8.0}}}, "ground_state": {"method": "r²SCAN+rVV10", "program": "dft", "energy_above_hull_meV_per_atom": 5, "magnetic_order": "none"}, "notes_on_the_results": {"notes": ["By Löwdin's projections, S1's p orbital along the axis of Vzz holds 1.71 electrons, and the two across it 1.67 each on average; S2's p orbital along the axis of Vzz holds 1.53 electrons, and the two across it 1.68 each on average. These counts move charge from anions to cations, so they compare only between sites with like neighbours, and to about 0.03 electron. In our tests an imbalance of under 0.2 electron followed the gradient poorly."]}, "run_times": {"this_property": ["r²SCAN+rVV10 single point with electric field gradients (9 atoms, 160 k-points): 6 s on 16 vCPUs (AMD EPYC).", "r²SCAN+rVV10 single point (9 atoms, 160 k-points): 9 s on 16 vCPUs (AMD EPYC).", "Together these used 4.0 vCPU-minutes."]}}